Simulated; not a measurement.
{"material": "amorphous Be₀.₇Y₀.₃O₁.₁₅ on monolayer MoS₂", "family": "amorphous insulators on monolayer channels", "design": {"channel": "MoS2", "host": "Be", "guest": "Y", "share": 0.3, "nitrogen": 0}, "what": "one periodic stack of amorphous Be₀.₇Y₀.₃O₁.₁₅ and monolayer MoS₂, with two interfaces", "formula": "Be46Mo12Y20H8O80S24", "method": "A stack is periodic, with one perfect trigonal prismatic sheet of 12 formula units between the two faces of a film of the insulator. The film was melted and quenched alone by the learned potential PET-MAD, with every mass set to 25 u, and four hydrogens on each face, which extra anions balance (two H₂O in an oxide). Restraints kept it within 21 Å, the anions apart, and each hydrogen on an anion near its face. That potential, with D3's dispersion, laid the sheet on the film and set the stack's height. Then r²SCAN+rVV10 relaxed its atoms for up to about eight steps at Γ, and r²SCAN at one other k-point lined up the sheet and the film's middle by the potentials at their atoms. The insulator's edges are medians over 6 cells of the glass alone, which PET-MAD quenched and r²SCAN relaxed. They are from PBE0 with 1/ε∞ of exact exchange, in one snapshot of PET-MAD's zero-point and 300 K vibrations. The sheet is cut from the 2H crystal, as r²SCAN+rVV10 relaxes that. Its edges are the free sheet's in HSE06, each moved as spin–orbit coupling moves r²SCAN's. The code is our DFT code, but for the crystal, the spin–orbit shifts and the glass's ε∞, which are VASP's.", "check_against_measurements": {"summary": "This method failed its check, against 20 barriers for holes by photoemission on MoS₂ and WS₂ of one or more layers. A change of insulator was 1.31 eV off (root mean square), where 0.5 was allowed and predicting no change gives 1.28. The values were 1.0 eV off, and the worst, one each of TiO₂ and ZnO, 2.5 eV. Three changes of channel on silica were 0.95 eV off, against 0.57. Six conduction edges by internal photoemission were from 0.4 eV too low to 1.4 eV too high. These figures are from before hydrogen was tethered to the anions in the melt. The channel's gap, which the barrier for electrons subtracts, is unchecked, as are the density, the permittivity and the bonds.", "properties": {}}, "caveats": ["The barriers rest on the dipoles of the film's faces, which the potential and the assumed amount of hydrogen set, and the standard errors leave that out. The potential feels no long-range field, and nothing keeps a film unpolarised. So a stack's barriers are for the film's middle, between faces whose own can differ by 2 eV. An insulator that is grown on a sheet may meet it quite differently, and its screening of the sheet's gap isn't included.", "A stack has a gap if r²SCAN gives it over 0.3 eV at its one k-point. The others are averaged in, and the mean is unsound if they are the majority.", "By our own rule, a cell is partly crystallised if its cations' strongest Bragg peak is over half a perfect crystal's. Glassy ones have 0.15 to 0.4 of it, and some lie between.", "The hybrid's gaps of these glasses can miss those of real films by about 2 eV either way. Silica's is 9.9 eV against a measured 8.9 (Afanas'ev and Stesmans, 2000).", "The quick quench leaves defects in some films, such as molecules of water, or silicon with under four anions."], "this_stack": {"electron_barrier_ev": 3.842, "hole_barrier_ev": 1.01, "r2scan_gap_at_one_k_point_ev": 1.456}, "mean_of_all_stacks": {"electron_barrier_ev": 3.649, "hole_barrier_ev": 1.206, "percent_with_a_gap": 100.0}, "partly_crystallised": false, "strongest_bragg_peak_of_the_cations": 0.108, "closest_pair_across_without_hydrogen": {"atoms": "S–O", "angstrom": 2.94}, "hydrogens_on_no_anion": 0, "oxygens_with_two_or_more_hydrogens": 0, "quench_ps": 14.7, "structure_from_learned_potential": {"lattice_angstrom": [[11.0, 0.0, 0.0], [-5.5, 9.526, 0.0], [0.0, 0.0, 23.855]], "sites_fractional": [["Mo", 0.1645, 0.6678, 0.0606], ["S", 0.8332, 0.3344, 0.9951], ["S", 0.831, 0.3355, 0.1254], ["Mo", 0.3318, 0.0006, 0.0603], ["S", 0.999, 0.6684, 0.9951], ["S", 0.9977, 0.667, 0.1254], ["Mo", 0.1651, 0.1681, 0.0619], ["S", 0.8318, 0.8353, 0.9957], ["S", 0.833, 0.8344, 0.1258], ["Mo", 0.3322, 0.5016, 0.0618], ["S", 0.9972, 0.1667, 0.997], ["S", 0.998, 0.168, 0.1271], ["Mo", 0.4983, 0.835, 0.0613], ["S", 0.1654, 0.5005, 0.9961], ["S", 0.1646, 0.5023, 0.1265], ["Mo", 0.5004, 0.337, 0.0606], ["S", 0.1629, 0.0016, 0.9964], ["S", 0.1654, 0.9998, 0.1262], ["Mo", 0.6658, 0.6683, 0.0608], ["S", 0.3327, 0.335, 0.997], ["S", 0.3334, 0.3353, 0.1267], ["Mo", 0.831, 0.0007, 0.0616], ["S", 0.4978, 0.6682, 0.9962], ["S", 0.4994, 0.6692, 0.1266], ["Mo", 0.6666, 0.1681, 0.0602], ["S", 0.3318, 0.8336, 0.9956], ["S", 0.3305, 0.8336, 0.1258], ["Mo", 0.8321, 0.5015, 0.06], ["S", 0.4999, 0.1691, 0.9955], ["S", 0.5007, 0.1711, 0.1237], ["Mo", 0.9979, 0.8334, 0.0607], ["S", 0.6656, 0.5023, 0.9948], ["S", 0.6667, 0.5024, 0.1258], ["Mo", 0.9981, 0.3343, 0.0613], ["S", 0.6655, 0.0003, 0.9959], ["S", 0.6643, 0.0018, 0.1265], ["O", 0.6249, 0.968, 0.5769], ["O", 0.8506, 0.6332, 0.7632], ["Y", 0.776, 0.7188, 0.4424], ["O", 0.381, 0.0919, 0.4432], ["O", 0.1213, 0.5151, 0.5998], ["O", 0.3183, 0.4637, 0.4177], ["Be", 0.4538, 0.0743, 0.8572], ["O", 0.433, 0.7831, 0.4074], ["O", 0.1766, 0.2818, 0.8891], ["Y", 0.8356, 0.1615, 0.6029], ["O", 0.9748, 0.8387, 0.5535], ["Be", 0.2836, 0.4344, 0.3002], ["O", 0.2675, 0.7611, 0.6975], ["Be", 0.439, 0.2698, 0.3086], ["O", 0.8804, 0.3713, 0.6502], ["Be", 0.8508, 0.1845, 0.4758], ["Be", 0.6205, 0.1843, 0.7683], ["O", 0.1558, 0.8256, 0.6099], ["Be", 0.4414, 0.8823, 0.3629], ["O", 0.9591, 0.107, 0.8429], ["O", 0.9913, 0.2163, 0.4485], ["Y", 0.6265, 0.6818, 0.322], ["Y", 0.2301, 0.9218, 0.2781], ["O", 0.3069, 0.0422, 0.8801], ["O", 0.7399, 0.8241, 0.5142], ["Y", 0.1072, 0.9065, 0.7015], ["O", 0.7882, 0.2282, 0.3573], ["O", 0.4214, 0.3768, 0.5798], ["O", 0.906, 0.7377, 0.6616], ["O", 0.4343, 0.3403, 0.4664], ["O", 0.8173, 0.6404, 0.3168], ["Be", 0.0613, 0.9464, 0.3889], ["O", 0.3361, 0.1155, 0.3343], ["O", 0.8301, 0.0703, 0.2711], ["O", 0.4271, 0.0112, 0.6341], ["O", 0.3767, 0.7722, 0.606], ["Be", 0.4285, 0.7514, 0.2859], ["Be", 0.9876, 0.6869, 0.3184], ["O", 0.4624, 0.9381, 0.8623], ["Y", 0.4123, 0.2146, 0.6303], ["O", 0.322, 0.3045, 0.6957], ["Be", 0.386, 0.7259, 0.6714], ["Y", 0.5507, 0.8608, 0.4859], ["Y", 0.152, 0.0977, 0.8388], ["Be", 0.4144, 0.0905, 0.3822], ["O", 0.6584, 0.5569, 0.5183], ["O", 0.3292, 0.0702, 0.7175], ["Be", 0.6535, 0.7919, 0.7155], ["Be", 0.7325, 0.9094, 0.2572], ["O", 0.584, 0.8626, 0.2791], ["O", 0.5983, 0.5437, 0.3939], ["O", 0.1902, 0.3626, 0.5173], ["O", 0.7157, 0.0739, 0.4477], ["O", 0.5683, 0.2803, 0.5346], ["O", 0.3971, 0.9223, 0.5214], ["Y", 0.1953, 0.1982, 0.4655], ["O", 0.3366, 0.5657, 0.6796], ["O", 0.2114, 0.028, 0.5226], ["Be", 0.5163, 0.3962, 0.5286], ["Be", 0.0421, 0.73, 0.4229], ["O", 0.3293, 0.7987, 0.3142], ["Y", 0.9033, 0.1335, 0.757], ["O", 0.5248, 0.0464, 0.3648], ["O", 0.4414, 0.0293, 0.237], ["O", 0.8728, 0.3575, 0.2606], ["O", 0.549, 0.2044, 0.8238], ["Be", 0.2964, 0.1838, 0.7396], ["Be", 0.6685, 0.16, 0.4054], ["Y", 0.1998, 0.6894, 0.5348], ["Be", 0.9653, 0.4772, 0.6029], ["O", 0.5669, 0.6907, 0.5934], ["O", 0.6418, 0.6498, 0.7156], ["O", 0.1423, 0.0725, 0.263], ["O", 0.0221, 0.7596, 0.2567], ["Y", 0.3425, 0.5157, 0.5893], ["O", 0.1487, 0.8068, 0.471], ["Y", 0.4251, 0.4971, 0.7527], ["O", 0.0433, 0.2138, 0.6582], ["Be", 0.9666, 0.7245, 0.6019], ["Be", 0.0732, 0.8897, 0.4967], ["O", 0.126, 0.5165, 0.4623], ["O", 0.3946, 0.5982, 0.2995], ["Be", 0.6556, 0.6798, 0.5492], ["Be", 0.1406, 0.4705, 0.8019], ["O", 0.0355, 0.5419, 0.7729], ["Be", 0.5611, 0.8221, 0.6124], ["O", 0.596, 0.2363, 0.7014], ["Be", 0.5081, 0.239, 0.469], ["Be", 0.2125, 0.1616, 0.3192], ["Be", 0.0002, 0.6631, 0.7782], ["O", 0.5853, 0.4685, 0.807], ["O", 0.1082, 0.0937, 0.7454], ["O", 0.1013, 0.098, 0.3699], ["O", 0.7969, 0.2721, 0.7664], ["O", 0.0764, 0.8198, 0.3649], ["Y", 0.7656, 0.4394, 0.3591], ["O", 0.7306, 0.9241, 0.751], ["Be", 0.0609, 0.1175, 0.616], ["Be", 0.1414, 0.9524, 0.5804], ["O", 0.8182, 0.4656, 0.8422], ["Be", 0.7423, 0.5266, 0.8043], ["Be", 0.3074, 0.9757, 0.489], ["Y", 0.8814, 0.0851, 0.3743], ["Be", 0.0081, 0.4337, 0.3005], ["O", 0.6525, 0.2892, 0.4315], ["O", 0.8913, 0.6017, 0.4352], ["O", 0.7782, 0.8019, 0.2515], ["O", 0.3428, 0.2577, 0.7994], ["Be", 0.0323, 0.2574, 0.8659], ["O", 0.7529, 0.8545, 0.3797], ["Be", 0.4982, 0.3111, 0.8138], ["O", 0.9353, 0.5797, 0.5708], ["Be", 0.1583, 0.2545, 0.7065], ["O", 0.3013, 0.5962, 0.7993], ["Y", 0.1121, 0.4995, 0.6927], ["Be", 0.4549, 0.4558, 0.4232], ["Y", 0.3204, 0.805, 0.7869], ["O", 0.8884, 0.2998, 0.5216], ["O", 0.525, 0.0067, 0.7494], ["Y", 0.2304, 0.5907, 0.3759], ["Be", 0.4704, 0.07, 0.7009], ["O", 0.5519, 0.8283, 0.6805], ["O", 0.1318, 0.4089, 0.3111], ["Be", 0.8761, 0.7452, 0.2644], ["O", 0.0118, 0.5572, 0.3358], ["Be", 0.0535, 0.3599, 0.49], ["Be", 0.2972, 0.8468, 0.6387], ["Y", 0.7828, 0.4375, 0.507], ["O", 0.9972, 0.9215, 0.4482], ["O", 0.014, 0.3752, 0.8442], ["Be", 0.6331, 0.9746, 0.7161], ["O", 0.1225, 0.8166, 0.7853], ["O", 0.3314, 0.3241, 0.3046], ["O", 0.1307, 0.353, 0.7507], ["Be", 0.7914, 0.6659, 0.709], ["O", 0.7458, 0.1129, 0.6839], ["Be", 0.7571, 0.2661, 0.696], ["O", 0.3715, 0.6383, 0.5095], ["O", 0.5916, 0.3097, 0.3016], ["O", 0.1628, 0.0634, 0.626], ["Be", 0.4737, 0.9552, 0.5815], ["Y", 0.654, 0.1472, 0.2813], ["Be", 0.2704, 0.501, 0.4757], ["Be", 0.9051, 0.4024, 0.8079], ["O", 0.9484, 0.0604, 0.5686], ["Be", 0.8847, 0.9126, 0.5446], ["H", 0.4454, 0.061, 0.199], ["H", 0.9183, 0.1212, 0.2516], ["H", 0.1638, 0.1263, 0.2291], ["H", 0.8802, 0.4121, 0.228], ["H", 0.2771, 0.9733, 0.9095], ["H", 0.7575, 0.3989, 0.8695], ["H", 0.2557, 0.3738, 0.8945], ["H", 0.5542, 0.9489, 0.8572]]}, "structure_after_r2scan": {"lattice_angstrom": [[11.0, 0.0, 0.0], [-5.5, 9.526, 0.0], [0.0, 0.0, 23.855]], "sites_fractional": [["Mo", 0.1294, 0.7267, 0.0627], ["S", 0.7978, 0.3943, 0.9969], ["S", 0.7986, 0.3958, 0.1275], ["Mo", 0.2978, 0.0612, 0.0627], ["S", 0.9644, 0.7274, 0.9962], ["S", 0.9626, 0.7281, 0.1274], ["Mo", 0.1324, 0.2293, 0.0617], ["S", 0.797, 0.8938, 0.9961], ["S", 0.7992, 0.8974, 0.127], ["Mo", 0.2985, 0.5628, 0.0637], ["S", 0.9666, 0.2299, 0.996], ["S", 0.9657, 0.228, 0.1272], ["Mo", 0.4654, 0.8951, 0.0636], ["S", 0.1325, 0.5618, 0.9972], ["S", 0.1299, 0.5611, 0.1288], ["Mo", 0.4654, 0.3959, 0.0634], ["S", 0.132, 0.0614, 0.9964], ["S", 0.1298, 0.0613, 0.1269], ["Mo", 0.6316, 0.7288, 0.0628], ["S", 0.301, 0.3987, 0.9983], ["S", 0.2975, 0.3946, 0.1288], ["Mo", 0.7994, 0.0625, 0.0611], ["S", 0.4645, 0.7287, 0.9978], ["S", 0.4658, 0.729, 0.1292], ["Mo", 0.6316, 0.2281, 0.0627], ["S", 0.2981, 0.8931, 0.9985], ["S", 0.2949, 0.8925, 0.1282], ["Mo", 0.7975, 0.5617, 0.062], ["S", 0.4649, 0.229, 0.9975], ["S", 0.4646, 0.2282, 0.1281], ["Mo", 0.964, 0.8944, 0.0616], ["S", 0.6304, 0.5616, 0.9971], ["S", 0.6325, 0.5627, 0.1285], ["Mo", 0.9654, 0.3951, 0.0622], ["S", 0.6301, 0.0612, 0.9969], ["S", 0.6355, 0.0629, 0.1279], ["O", 0.6297, 0.953, 0.5776], ["O", 0.8553, 0.6177, 0.7636], ["Y", 0.7825, 0.7051, 0.4413], ["O", 0.3926, 0.0758, 0.443], ["O", 0.1269, 0.4998, 0.5996], ["O", 0.3295, 0.451, 0.4173], ["Be", 0.4533, 0.0591, 0.8576], ["O", 0.4368, 0.7705, 0.4082], ["O", 0.1806, 0.2611, 0.8907], ["Y", 0.8385, 0.1472, 0.6032], ["O", 0.9808, 0.8252, 0.5526], ["Be", 0.2999, 0.4224, 0.2991], ["O", 0.2703, 0.7454, 0.6976], ["Be", 0.4546, 0.2575, 0.3082], ["O", 0.884, 0.3573, 0.6502], ["Be", 0.8597, 0.1686, 0.4756], ["Be", 0.626, 0.17, 0.7695], ["O", 0.1615, 0.8123, 0.6096], ["Be", 0.4541, 0.8693, 0.3623], ["O", 0.961, 0.0919, 0.8435], ["O", 0.0007, 0.2009, 0.4484], ["Y", 0.6447, 0.6646, 0.3173], ["Y", 0.2491, 0.9087, 0.2781], ["O", 0.3094, 0.0331, 0.8815], ["O", 0.7456, 0.8098, 0.5128], ["Y", 0.1113, 0.8911, 0.701], ["O", 0.8017, 0.2147, 0.3568], ["O", 0.4286, 0.3609, 0.5787], ["O", 0.9113, 0.7197, 0.6613], ["O", 0.445, 0.3257, 0.4645], ["O", 0.8338, 0.6251, 0.3134], ["Be", 0.0733, 0.9331, 0.3873], ["O", 0.3521, 0.1037, 0.3343], ["O", 0.8454, 0.0596, 0.2703], ["O", 0.4316, 0.997, 0.6348], ["O", 0.3819, 0.7572, 0.6068], ["Be", 0.4473, 0.7381, 0.284], ["Be", 0.0035, 0.6721, 0.317], ["O", 0.4583, 0.9211, 0.8641], ["Y", 0.4166, 0.2005, 0.6315], ["O", 0.3265, 0.2891, 0.6962], ["Be", 0.3893, 0.7099, 0.672], ["Y", 0.5563, 0.8475, 0.4871], ["Y", 0.1499, 0.076, 0.8373], ["Be", 0.4294, 0.0778, 0.3823], ["O", 0.6652, 0.5426, 0.5168], ["O", 0.333, 0.0547, 0.7187], ["Be", 0.6579, 0.7746, 0.7155], ["Be", 0.7542, 0.8985, 0.2551], ["O", 0.6018, 0.849, 0.2734], ["O", 0.6095, 0.5299, 0.3912], ["O", 0.1989, 0.3494, 0.5167], ["O", 0.7251, 0.0579, 0.447], ["O", 0.5784, 0.2664, 0.5332], ["O", 0.4025, 0.9077, 0.5224], ["Y", 0.207, 0.1879, 0.4649], ["O", 0.3405, 0.5502, 0.6798], ["O", 0.218, 0.0157, 0.5219], ["Be", 0.525, 0.3816, 0.5277], ["Be", 0.0511, 0.7185, 0.4226], ["O", 0.35, 0.7885, 0.3111], ["Y", 0.9069, 0.1191, 0.7572], ["O", 0.5387, 0.0327, 0.3636], ["O", 0.4584, 0.0355, 0.2329], ["O", 0.8886, 0.341, 0.2573], ["O", 0.553, 0.1893, 0.825], ["Be", 0.2998, 0.1682, 0.7404], ["Be", 0.6804, 0.145, 0.4046], ["Y", 0.2065, 0.6745, 0.5348], ["Be", 0.9712, 0.463, 0.6026], ["O", 0.574, 0.6767, 0.5929], ["O", 0.6466, 0.6325, 0.715], ["O", 0.1641, 0.0567, 0.2618], ["O", 0.0425, 0.7453, 0.2552], ["Y", 0.3488, 0.4996, 0.5895], ["O", 0.156, 0.7935, 0.4712], ["Y", 0.428, 0.4813, 0.7532], ["O", 0.0509, 0.2053, 0.6579], ["Be", 0.9724, 0.7092, 0.6011], ["Be", 0.0801, 0.8767, 0.4958], ["O", 0.1348, 0.5017, 0.461], ["O", 0.4126, 0.5857, 0.2982], ["Be", 0.6608, 0.665, 0.5479], ["Be", 0.1473, 0.4563, 0.8024], ["O", 0.0425, 0.5288, 0.7737], ["Be", 0.5652, 0.8059, 0.6128], ["O", 0.6011, 0.2214, 0.7032], ["Be", 0.5187, 0.2241, 0.4682], ["Be", 0.2281, 0.1488, 0.3183], ["Be", 0.0052, 0.6489, 0.7787], ["O", 0.5886, 0.4517, 0.8071], ["O", 0.1112, 0.0796, 0.7443], ["O", 0.1143, 0.0855, 0.3683], ["O", 0.8035, 0.2579, 0.7675], ["O", 0.0898, 0.8061, 0.3638], ["Y", 0.7802, 0.4256, 0.3592], ["O", 0.7377, 0.907, 0.7509], ["Be", 0.0654, 0.1051, 0.6164], ["Be", 0.1465, 0.9393, 0.5799], ["O", 0.8198, 0.4472, 0.8426], ["Be", 0.7458, 0.5101, 0.8042], ["Be", 0.3146, 0.9615, 0.4891], ["Y", 0.8928, 0.0693, 0.3743], ["Be", 0.0225, 0.4197, 0.2982], ["O", 0.6623, 0.2738, 0.4299], ["O", 0.8997, 0.5889, 0.4338], ["O", 0.8022, 0.7923, 0.2475], ["O", 0.344, 0.2405, 0.8003], ["Be", 0.0383, 0.2423, 0.8665], ["O", 0.7647, 0.8383, 0.3752], ["Be", 0.4999, 0.2947, 0.8143], ["O", 0.9424, 0.5656, 0.5697], ["Be", 0.1622, 0.2391, 0.7072], ["O", 0.3083, 0.5817, 0.8], ["Y", 0.1155, 0.4812, 0.6925], ["Be", 0.4661, 0.4418, 0.4214], ["Y", 0.3218, 0.7872, 0.787], ["O", 0.8966, 0.2854, 0.5206], ["O", 0.53, 0.9903, 0.7505], ["Y", 0.2423, 0.5763, 0.3749], ["Be", 0.4751, 0.055, 0.7023], ["O", 0.5559, 0.8114, 0.6813], ["O", 0.1476, 0.3967, 0.3081], ["Be", 0.8963, 0.7319, 0.262], ["O", 0.0253, 0.5417, 0.3343], ["Be", 0.0617, 0.3457, 0.4895], ["Be", 0.3017, 0.8318, 0.639], ["Y", 0.7912, 0.424, 0.5059], ["O", 0.0047, 0.906, 0.446], ["O", 0.0227, 0.363, 0.8457], ["Be", 0.6378, 0.9581, 0.7166], ["O", 0.1261, 0.8037, 0.7859], ["O", 0.3471, 0.3117, 0.3038], ["O", 0.1358, 0.3382, 0.7519], ["Be", 0.7959, 0.6483, 0.7087], ["O", 0.7511, 0.0978, 0.6847], ["Be", 0.7618, 0.2519, 0.6967], ["O", 0.3791, 0.6243, 0.5098], ["O", 0.6079, 0.2985, 0.3], ["O", 0.1669, 0.0496, 0.626], ["Be", 0.4783, 0.9398, 0.5824], ["Y", 0.6685, 0.1335, 0.2809], ["Be", 0.2796, 0.488, 0.4754], ["Be", 0.9124, 0.3891, 0.8091], ["O", 0.949, 0.0428, 0.5706], ["Be", 0.8885, 0.897, 0.5451], ["H", 0.4569, 0.1075, 0.2099], ["H", 0.9304, 0.1248, 0.2511], ["H", 0.1356, 0.0878, 0.2296], ["H", 0.8866, 0.404, 0.2297], ["H", 0.2795, 0.9587, 0.9088], ["H", 0.7496, 0.371, 0.8647], ["H", 0.2634, 0.3521, 0.8908], ["H", 0.5503, 0.9325, 0.8585]]}, "definitions": "The barrier for holes is the channel's valence edge less the insulator's, and that for electrons is the insulator's conduction edge less the channel's. By our own rule, the glass's valence edge passes over one filled level for every 20 anions, which in oxides usually puts it 0.2 to 0.7 eV under the highest, and with nitrogen can put it further. Its conduction edge passes over up to as many empty levels that are spread over fewer than ten atoms.", "run_times": ["r²SCAN and HSE06 on the channel in our DFT code, 2 runs (3 to 12 atoms): 8 to 30 s each on 16 vCPUs (AMD EPYC, Intel Xeon).", "melt, quench and vibrations of the glass with PET-MAD, 6 runs (129 atoms): 2,192 to 3,341 s each on 4 vCPUs (AMD EPYC).", "r²SCAN relaxation of the glass in our DFT code, 6 runs (129 atoms): 73 to 225 s each on 16 vCPUs (AMD EPYC, Intel Xeon).", "levels of the glass in our DFT code, once with HSE06 and twice with dielectric-dependent PBE0, 6 runs (129 atoms): 179 to 435 s each on 16 vCPUs (AMD EPYC, Intel Xeon).", "melt and quench of the film with PET-MAD, 16 runs (154 atoms): 1,978 to 3,199 s each on 4 vCPUs (AMD EPYC).", "relaxation of the sheet on the film with PET-MAD and D3, 16 runs (190 atoms): 588 to 1,323 s each on 4 vCPUs (AMD EPYC).", "r²SCAN+rVV10 relaxation of the stack in our DFT code, 16 runs (190 atoms): 67 to 285 s each on 16 vCPUs (AMD EPYC)."]}